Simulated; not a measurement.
{"material": "amorphous C₇₀Si₂₀H₁₀ at 2.656 g/cm³", "family": "covalent amorphous films", "design": {"base": "C", "second": "H", "second_percent": 10, "third": "Si", "third_percent": 20, "fourth": null, "fourth_percent": 0, "packing": 95}, "nominal_atomic_percent": {"C": 70.0, "H": 10.0, "Si": 20.0}, "method": "One cell of this glass, which learned potentials quenched from the melt and DFT then relaxed. One cell's values scatter about the glass's. Springs hindered gas molecules from forming while it was hot, and where there is Si they also hinder any O from bonding to C or H. The density is an input. So fast a quench leaves far more dangling bonds than a real film has, and the composition may really crystallise or unmix. VASP then calculated the cells in r²SCAN+rVV10 at one k-point, without spin. A cell counts as relaxed if no force is over 0.15 eV/Å. A learned potential proposes how the ions follow a strain or a field, and directions in which it slides are pinned. That can leave one cell's modulus a fifth too high. The moduli are Voigt's averages, an upper bound. Neighbours are counted within 0.4 Å of the sum of their covalent radii but not across four-membered rings, and their means are over the atoms other than hydrogen. The mean bond length averages each kind of bond's median, and leaves out bonds to hydrogen. The formation energy is from the elements' crystals and molecules, whose runs had their own cutoff and k-meshes, with no correction. The electrons' responses are plain r²SCAN's. The spectrum is of independent electrons on a finer mesh, with the empty bands raised by HSE06's shift. The index is at 633 nm, from ε∞ in a finite field, with that spectrum's dispersion. A defect's absorption can pull a cell's index below √ε∞.", "check_against_measurements": {"summary": "Against measurements on deposited films, at their measured densities, this method's mean error, and its root-mean-square error in a change, were: Young's modulus 15% high and 31% (9 cases, and 4 with no value); index 31% high and 76% (10 cases, and 7 with no value); dielectric constant κ 4% low and 23% (13 cases, and 1 with no value). Over amorphous materials of all sorts, they were 1% high and 2% for 50 bond lengths, and 1% high and 13% for 53 coordination numbers. The index did no better than predicting no change. No formation energy or thermal conductivity was compared.", "properties": {"Young's modulus": {"bar": "missed, with an error in a change of 31%, against a bar of 22% and 143% for predicting no change", "least_change_taken_as_resolved": "37%"}, "dielectric constant κ": {"bar": "missed, with an error in a change of 23%, against a bar of 15% and 40% for predicting no change", "least_change_taken_as_resolved": "27%"}, "mean bond length": {"bar": "missed, with an error in a change of 2.7% among films, against a bar of 2% and 22% for predicting no change", "least_change_taken_as_resolved": "4%"}, "mean coordination number": {"bar": "missed, with an error in a change of 13% (15% among films), against a bar of 10% and 69% for predicting no change", "least_change_taken_as_resolved": "17%"}}, "failed": {"refractive index": "an error in a change of 76%, against a bar of 3.5% and 18% for predicting no change"}}, "atoms_in_the_cell": {"C": 73, "H": 10, "Si": 21}, "density_g_per_cm3": 2.656, "youngs_modulus_gpa": 295.675, "mean_coordination": 3.553, "mean_bond_length_angstrom": 1.676, "formation_energy_ev_per_atom": 0.414, "pressure_gpa": 5.831, "bulk_modulus_gpa": 184.106, "shear_modulus_gpa": 119.966, "hse06_gap_between_levels_at_gamma_ev": 0.529, "failures": ["It gave no response to a field. Its ε∞ was very uneven or far too large, as a level in the gap can make it, and is left out."], "structure_from_the_learned_potential": {"cubic_cell_side_angstrom": 9.737, "positions_angstrom": {"C": [[2.87, 6.849, 7.986], [7.853, 9.182, 5.273], [2.305, 5.672, 1.113], [8.658, 6.858, 5.519], [9.269, 5.802, 1.333], [9.368, 4.579, 0.419], [3.925, 1.333, 2.962], [1.309, 1.715, 6.823], [8.307, 0.763, 4.855], [2.291, 7.726, 9.172], [6.039, 7.237, 2.539], [3.315, 5.165, 4.043], [2.767, 1.722, 9.61], [8.2, 1.704, 0.795], [4.439, 0.266, 5.138], [2.756, 8.286, 5.862], [9.454, 4.475, 6.163], [1.11, 6.557, 6.279], [2.941, 3.857, 4.695], [7.923, 4.114, 5.866], [3.915, 3.533, 5.726], [5.215, 3.959, 8.356], [8.454, 8.252, 1.964], [1.588, 6.795, 0.407], [0.135, 4.241, 7.664], [8.887, 8.218, 5.293], [7.68, 4.906, 8.35], [9.48, 0.931, 4.111], [3.132, 9.367, 5.045], [1.412, 2.736, 2.225], [7.193, 4.498, 7.103], [8.013, 5.13, 3.542], [4.989, 1.044, 1.84], [0.484, 8.581, 5.075], [4.933, 9.317, 1.93], [1.493, 8.922, 8.593], [6.355, 7.35, 5.913], [6.577, 8.755, 5.809], [9.169, 8.118, 0.624], [3.719, 8.821, 2.366], [2.509, 4.002, 8.42], [5.777, 4.444, 7.021], [5.55, 2.483, 8.648], [7.212, 5.134, 4.82], [6.299, 1.581, 2.384], [1.942, 2.943, 9.24], [1.464, 7.8, 5.693], [7.348, 9.203, 1.851], [7.426, 0.897, 1.653], [8.055, 3.715, 2.971], [7.335, 6.467, 5.451], [5.731, 4.712, 4.502], [3.581, 7.677, 6.907], [5.145, 4.096, 5.739], [4.454, 3.688, 1.67], [1.844, 6.026, 7.301], [5.452, 9.7, 6.218], [4.643, 5.583, 3.932], [0.807, 9.696, 4.294], [6.045, 1.774, 3.897], [6.099, 8.58, 2.051], [3.847, 4.538, 8.586], [9.679, 5.919, 5.818], [4.831, 6.776, 3.07], [0.28, 6.92, 0.736], [3.627, 7.528, 2.857], [4.028, 5.987, 8.439], [2.195, 0.06, 4.048], [2.845, 0.287, 2.736], [1.549, 4.746, 7.774], [4.775, 1.138, 4.159], [8.996, 4.737, 8.717], [8.979, 1.288, 9.308]], "H": [[6.549, 2.518, 9.108], [0.873, 8.548, 7.78], [7.069, 9.148, 9.197], [9.198, 8.578, 2.697], [0.772, 0.92, 6.308], [8.724, 9.024, 7.533], [3.578, 2.978, 6.584], [8.403, 7.885, 9.615], [5.162, 8.87, 8.886], [3.189, 8.094, 9.689]], "Si": [[6.043, 3.416, 2.865], [2.27, 6.258, 2.971], [1.139, 3.26, 5.399], [4.43, 9.166, 7.639], [0.394, 2.431, 8.273], [1.326, 4.022, 0.903], [4.073, 5.253, 0.645], [0.093, 5.516, 3.229], [8.0, 3.501, 1.137], [7.712, 6.493, 2.26], [6.25, 1.438, 7.155], [0.369, 9.612, 0.141], [1.793, 1.08, 1.405], [0.008, 2.688, 3.457], [7.849, 0.223, 8.244], [3.147, 3.04, 2.923], [6.422, 4.909, 9.726], [2.534, 0.676, 8.015], [4.479, 2.161, 0.427], [5.03, 6.476, 6.916], [7.254, 2.248, 5.289]]}}, "structure_relaxed_by_dft": {"cubic_cell_side_angstrom": 9.737, "positions_angstrom": {"C": [[2.865, 6.873, 7.948], [7.803, 9.193, 5.221], [2.357, 5.662, 1.148], [8.623, 6.871, 5.523], [9.302, 5.813, 1.387], [9.367, 4.614, 0.429], [3.917, 1.319, 2.975], [1.341, 1.724, 6.842], [8.273, 0.773, 4.797], [2.36, 7.701, 9.2], [6.058, 7.229, 2.495], [3.326, 5.187, 4.117], [2.772, 1.72, 9.629], [8.182, 1.729, 0.762], [4.414, 0.294, 5.153], [2.662, 8.392, 5.896], [9.445, 4.473, 6.195], [1.073, 6.586, 6.267], [2.939, 3.883, 4.751], [7.94, 4.12, 5.879], [3.926, 3.461, 5.736], [5.232, 3.907, 8.37], [8.492, 8.288, 2.001], [1.637, 6.808, 0.46], [0.12, 4.249, 7.681], [8.84, 8.23, 5.261], [7.678, 4.977, 8.355], [9.447, 0.949, 4.056], [3.07, 9.435, 5.067], [1.413, 2.729, 2.214], [7.183, 4.469, 7.107], [7.997, 5.144, 3.555], [5.0, 1.032, 1.883], [0.433, 8.609, 5.061], [4.932, 9.305, 1.914], [1.545, 8.913, 8.632], [6.306, 7.354, 5.818], [6.538, 8.764, 5.756], [9.175, 8.108, 0.631], [3.722, 8.812, 2.369], [2.515, 4.022, 8.449], [5.836, 4.239, 7.039], [5.551, 2.421, 8.672], [7.21, 5.122, 4.839], [6.319, 1.553, 2.43], [1.956, 2.958, 9.255], [1.399, 7.843, 5.703], [7.353, 9.219, 1.818], [7.447, 0.916, 1.611], [8.053, 3.727, 2.984], [7.305, 6.471, 5.427], [5.745, 4.678, 4.516], [3.498, 7.793, 6.912], [5.161, 4.042, 5.779], [4.455, 3.65, 1.727], [1.836, 6.044, 7.294], [5.438, 9.716, 6.226], [4.675, 5.6, 3.987], [0.767, 9.716, 4.26], [6.037, 1.786, 3.9], [6.101, 8.566, 1.985], [3.867, 4.549, 8.565], [9.657, 5.93, 5.844], [4.858, 6.765, 3.064], [0.321, 6.93, 0.768], [3.648, 7.511, 2.859], [4.023, 5.907, 8.088], [2.163, 0.092, 4.034], [2.842, 0.284, 2.73], [1.548, 4.777, 7.789], [4.759, 1.147, 4.174], [8.983, 4.796, 8.72], [9.003, 1.292, 9.291]], "H": [[6.561, 2.442, 9.112], [0.892, 8.538, 7.842], [7.093, 9.127, 9.176], [9.239, 8.652, 2.706], [0.8, 0.924, 6.326], [8.736, 9.043, 7.498], [3.601, 2.84, 6.563], [8.402, 7.859, 9.63], [5.178, 8.789, 8.88], [3.283, 8.055, 9.688]], "Si": [[6.049, 3.434, 2.905], [2.255, 6.283, 3.02], [1.162, 3.258, 5.444], [4.437, 9.182, 7.661], [0.413, 2.444, 8.28], [1.325, 4.032, 0.901], [4.121, 5.162, 0.684], [0.131, 5.369, 3.272], [7.991, 3.541, 1.147], [7.766, 6.531, 2.348], [6.258, 1.431, 7.143], [0.379, 9.608, 0.148], [1.797, 1.085, 1.407], [0.052, 2.75, 3.498], [7.861, 0.228, 8.233], [3.118, 3.031, 2.946], [6.367, 4.886, 9.663], [2.544, 0.688, 8.039], [4.482, 2.132, 0.465], [4.808, 6.541, 6.559], [7.284, 2.277, 5.274]]}}, "run_times": ["melt and quenches on learned NEPs in LAMMPS, and an anneal on PET-MAD-S 1.6, 6 runs (104 to 112 atoms): 7,320 to 7,981 s each on 4 vCPUs (AMD EPYC).", "r²SCAN+rVV10 relaxation in VASP, 4 runs (104 to 112 atoms): 410 to 1,098 s each on 16 vCPUs (AMD EPYC).", "r²SCAN response to a field in VASP, 2 runs (104 to 112 atoms): 1,088 to 2,202 s each on 16 vCPUs (AMD EPYC).", "r²SCAN+rVV10 force constants in VASP, with no result: 397 s on 16 vCPUs (AMD EPYC).", "r²SCAN+rVV10 elastic constants in VASP, 4 runs (104 to 112 atoms): 612 to 746 s each on 16 vCPUs (AMD EPYC, Intel Xeon).", "HSE06 levels in VASP, 3 runs (104 to 112 atoms): 78 to 92 s each on 16 vCPUs (AMD EPYC).", "r²SCAN optical spectrum in VASP, 3 runs (104 to 112 atoms): 267 to 451 s each on 16 vCPUs (AMD EPYC, Intel Xeon).", "r²SCAN+rVV10 force constants in VASP (112 atoms): 709 s on 16 vCPUs (AMD EPYC).", "r²SCAN response to a field in VASP, with no result: 67 s on 16 vCPUs (AMD EPYC)."]}